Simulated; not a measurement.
{"series": "1.5 guests per nm² at the asymmetric 52.2° boundary (3 -4 0)/(2 -11 10) (Σ75) of RhAl (CsCl type)", "what_changes": "the guest", "about": "These values are gathered from the members' own records, and the series may have further members that aren't given here. A pair of members is compared in the methods that have both. The methods disagree on it if two put it in opposite orders, each by more than any stated margin, and it's otherwise too close to tell if one is within that margin. Signs are counted likewise. A percentage is null where the mean size is within the margin. Agreement between methods doesn't show that they're right.", "quantities": [{"quantity": "the added specific resistance at 300 K, in fΩ m²", "methods_and_checks": ["Plane-wave DFT, of one flat boundary in a small repeat, which r²SCAN relaxed from learned potentials' proposals. Clean, it has about 5.5 fΩ m² in r²SCAN. A resistance is from the Landauer transmission, and leaves out the perfect crystals' ballistic one. We found no usable measurement of what a known amount of an impurity adds to a boundary's resistance. On elemental metals' clean boundaries this method missed its lab check, as in earlier studies, since real polycrystals resisted up to several times as much. These energies haven't been compared with measurements."], "members": [{"member": "Al in place of Rh", "note": "The added resistance includes any change of the host's own form, which wasn't told apart from the guests' effect. Fewer than two of the independent searches ended on a form that r²SCAN puts within 0.03 J/m² of this one, so a lower one may well exist. In r²SCAN: a crystal's potential in the slab strays from its bulk's by over 0.15 eV somewhere, so the slab may be too short.", "r²SCAN": -1.36, "PBEsol": -1.25, "LAK": -1.57}, {"member": "Rh in place of Al", "note": "The added resistance includes any change of the host's own form, which wasn't told apart from the guests' effect.", "r²SCAN": -0.98, "PBEsol": -0.89, "LAK": -1.11}], "agreement": {"margin": 0.09, "all methods": {"on_each_member's_sign": {"agree": 2, "disagree": 0}, "on_each_pair's_order": {"agree": 1, "disagree": 0}}, "PBEsol against r²SCAN": {"on_each_member's_sign": {"agree": 2, "disagree": 0}, "on_each_pair's_order": {"agree": 1, "disagree": 0}, "mean_difference": 0.1, "mean_absolute_difference_as_percent_of_the_mean_size": 8.5, "mean_absolute_difference_in_changes_between_members_as_percent_of_their_mean_size": 5.3}, "LAK against r²SCAN": {"on_each_member's_sign": {"agree": 2, "disagree": 0}, "on_each_pair's_order": {"agree": 1, "disagree": 0}, "mean_difference": -0.17, "mean_absolute_difference_as_percent_of_the_mean_size": 14.5, "mean_absolute_difference_in_changes_between_members_as_percent_of_their_mean_size": 21.1}}}, {"quantity": "the segregation energy from the bulk, in eV for each guest, which favours the boundary if negative", "methods_and_checks": ["Plane-wave DFT, of one flat boundary in a small repeat, which r²SCAN relaxed from learned potentials' proposals. Clean, it has about 5.5 fΩ m² in r²SCAN. A resistance is from the Landauer transmission, and leaves out the perfect crystals' ballistic one. We found no usable measurement of what a known amount of an impurity adds to a boundary's resistance. On elemental metals' clean boundaries this method missed its lab check, as in earlier studies, since real polycrystals resisted up to several times as much. These energies haven't been compared with measurements."], "members": [{"member": "Al in place of Rh", "note": "The added resistance includes any change of the host's own form, which wasn't told apart from the guests' effect. Fewer than two of the independent searches ended on a form that r²SCAN puts within 0.03 J/m² of this one, so a lower one may well exist. In r²SCAN: a crystal's potential in the slab strays from its bulk's by over 0.15 eV somewhere, so the slab may be too short.", "r²SCAN": -2.7, "PBEsol": -2.62, "RPBE": -2.46}, {"member": "Rh in place of Al", "note": "The added resistance includes any change of the host's own form, which wasn't told apart from the guests' effect.", "r²SCAN": -1.76, "PBEsol": -1.55, "RPBE": -1.52}], "agreement": {"margin": 0.1, "all methods": {"on_each_member's_sign": {"agree": 2, "disagree": 0}, "on_each_pair's_order": {"agree": 1, "disagree": 0}}, "PBEsol against r²SCAN": {"on_each_member's_sign": {"agree": 2, "disagree": 0}, "on_each_pair's_order": {"agree": 1, "disagree": 0}, "mean_difference": 0.145, "mean_absolute_difference_as_percent_of_the_mean_size": 6.5, "mean_absolute_difference_in_changes_between_members_as_percent_of_their_mean_size": 13.8}, "RPBE against r²SCAN": {"on_each_member's_sign": {"agree": 2, "disagree": 0}, "on_each_pair's_order": {"agree": 1, "disagree": 0}, "mean_difference": 0.24, "mean_absolute_difference_as_percent_of_the_mean_size": 10.8, "mean_absolute_difference_in_changes_between_members_as_percent_of_their_mean_size": 0.0}}}]}